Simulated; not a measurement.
{"formula": "NaIrAsO6", "space_group": "P-31c", "property": "effective masses", "method": {"name": "r²SCAN without spin–orbit coupling or phonons, as the bare bands' conductivity masses, averaged over each edge's carriers at 300 K", "program": "The DFT code and BoltzTraP2 26.3.1", "known_error": "We have no test on magnets or on bands as narrow as its holes', whose masses depend strongly on the functional, and whose real carriers often hop as small polarons."}, "notes": ["A carrier's mass is the harmonic mean over directions.", "The distance to the next band is the least at one k-point, among the states within 0.1 eV of the edge.", "The masses are averaged over magnetic domains.", "Spin–orbit coupling on its heavy atoms can change the masses markedly.", "The moments are held in their order, which a real crystal may have lost at 300 K. Another order, even of nearly the same energy, can halve or double a heavy mass.", "Values are capped at 50 mₑ. A heavier mass is only rough, and the interpolation's noise can make it far too light.", "The remaining notes are on the crystal's structure and ground state.", "The magnetic orders were compared without spin–orbit coupling, which is strong on Ir, and can change which is lowest.", "r²SCAN can choose the wrong magnetic order, or give one to a crystal that really has none."], "caution": "Some of these results are doubtful; see the notes after them.", "structure": {"cell": {"a": 5, "c": 10.188}, "sites": [["Na", "2b", 0, 0, 0], ["Ir", "2c", "1/3", "2/3", 0.25], ["As", "2d", "2/3", "1/3", 0.25], ["O", "12i", 0.0126, 0.377, 0.6492]], "relaxed_in": "r²SCAN", "starting_structure": "a calculated one from the Alexandria database"}, "values": {"electron_mass_mₑ": 1.8, "electron_masses_by_direction_mₑ": {"in the ab plane": 1.2, "along c": "over 50"}, "electron_density_of_states_mass_mₑ": 3.1, "effective_density_of_conduction_states_at_300_K_per_cm3": 1.4e+20, "distance_to_the_next_conduction_band_of_its_spin_eV": 0.0, "hole_mass_mₑ": 5.4, "hole_masses_by_direction_mₑ": {"in the ab plane": 3.7, "along c": "over 50"}, "hole_density_of_states_mass_mₑ": 8.5, "effective_density_of_valence_states_at_300_K_per_cm3": 6.2e+20, "distance_to_the_next_valence_band_of_its_spin_eV": 0.0}, "ground_state": {"method": "r²SCAN", "program": "dft", "energy_above_hull_meV_per_atom": 56, "magnetic_order": "antiferromagnetic"}, "notes_on_the_results": {"notes": ["Electrons: 1.18 mₑ in the ab plane and 60 along c, with a harmonic mean of 1.76. Their density-of-states mass, with all bands and valleys, is 3.08 mₑ. At the edge's own wavevector, the next band of its spin lies 0.03 eV higher. Among the states within 0.1 eV of the edge, that vertical distance falls to zero.", "Holes: 3.67 mₑ in the ab plane and 72 along c, with a harmonic mean of 5.36. Their density-of-states mass, with all bands and valleys, is 8.50 mₑ. At the edge's own wavevector, the next band of its spin lies 0.02 eV lower. Among the states within 0.1 eV of the edge, that vertical distance falls to zero.", "The gap of these bands, 0.46 eV, is well under HSE06's, 1.64, but HSE06 can overstate the gaps of such compounds, so either may be the nearer.", "The real crystal may be a metal, without these band edges.", "The magnetic cell is twice as large as the crystal's primitive cell. That folds the bands, so the next band can be the same one, brought from another wavevector.", "The remaining notes are on the crystal's structure and ground state.", "A non-collinear magnetic order, of which none was calculated, is likely to be lower.", "Without a U, the gap in r²SCAN of a compound with moments on an open d shell can be several times too narrow."]}, "run_times": {"this_property": ["r²SCAN single point with band energies, 5 runs (36 atoms, 90 k-points, spin-polarised): from 46 s (bands at 38 k-points) to 3.3 min (bands at 320 k-points) on 16 vCPUs (Intel Xeon), summing to 10 min.", "BoltzTraP2, band interpolation and Boltzmann transport (36 atoms, 16 bands, 516 irreducible k-points): 6 s on 4 vCPUs (AMD EPYC).", "Together these used 2.7 vCPU-hours."]}}